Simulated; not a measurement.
{"material": "amorphous SiO₂/largely crystalline HfO₂ with an oxide layer of 50% Dy and 50% Zr, at 10.9×10¹⁴ cations/cm²", "family": "thinner and thicker dipole layers between amorphous silica and largely crystalline hafnia", "design": {"dopant": "Dy", "codopant": "Zr", "share": 50, "cations": 12}, "added_cations_1e14_per_cm2": {"Dy": 5.44, "Zr": 5.44}, "method": "Learned potentials made this structure. NEP89 quenched the two films, and PET-MAD relaxed them, and then, with every mass set to 25 u, melted the middle of the stack at 5000 K, held it at 3200 K for 4.5 ps, cooled it to 1400 K in 9 ps and then to 100 K, and relaxed it. r²SCAN in our DFT code at 500 eV (PAW, Γ point, dipole correction) then relaxed it for up to 12 steps, towards 0.12 eV/Å. Atoms tagged 0 stayed where the potentials put them, and those tagged 2 moved as one body. The undoped stacks' and crystalline oxides' values were calculated beforehand in our DFT code, with the same PAW files. A threshold shift is the vacuum step of a blank, which is the same stack with a layer of HfO₂, less this stack's. The learned potential is poor for open 4f shells, so it melted Y in place of Dy, and only the DFT relaxation tells the two apart. There Dy is trivalent, with its 4f electrons held in the core, so their levels are left out of the gap. The blank's layer has as many cations as this one. What HSE06 adds to the blank is taken from a blank with eight. No cell was tested for whether bonds still join the silica to the hafnia.", "check_against_measurements": "At this dose the method failed its check. With La, Al and Y, mean shifts from the blank were 0.37 V off, where predicting no shift gives 0.29, though the three came out in the measured order. From the stack with no layer, which wasn't the check's zero, they were 0.20 V off. The measured values were interpolated or scaled from other doses, and the other elements and quantities are unchecked at this one. Measured with Dy alone, in other stacks: about −0.25 V from a 1 nm cap, of which an unknown share reached the interface (Van Elshocht et al., Journal of Vacuum Science and Technology B 27, 209, 2009). No measured shift was compared for Zr.", "limits": "There is no silicon channel, gate metal or fixed charge, and the layer was put at the interface by hand. The potentials have no explicit long-range electrostatics. PET-MAD's energies favour large dipoles more than r²SCAN's do, so it probably exaggerates differences between layers. The slab's free faces can set its gap. The melt's height is fixed by an assumed volume for each oxide, which the added thickness mostly repeats.", "note": "This is one small glass. Its step scatters from glass to glass by 0.6 to 1.2 V, depending on the layer, so only the mean of many is a prediction. A state's shares are as our DFT code divides it among the atoms, and another division would give other shares.", "caution": "Some of these results are doubtful; see the notes after them.", "zero_of_the_shifts": "The blank only adds HfO₂ to HfO₂, which should shift nothing, yet its vacuum step lies 0.41 ± 0.05 V from that of the stack with no layer, for an unknown cause. So the zero of these shifts is unsure by about that much, and those from the blank were mostly more negative than the measured ones. This layer's mean shift is negative from the blank and positive from the stack with no layer, so the calculation doesn't show which way it moves a threshold.", "threshold_shift_of_all_cells_V": {"mean": -0.297, "standard_error": 0.068, "cells": 128, "mean_from_the_stack_with_no_layer": 0.113}, "r2SCAN": {"vacuum_step_hafnia_less_silica_eV": -1.138, "slab_gap_eV": 4.321, "highest_filled_state_shares": {"O": 0.95, "Si": 0.0, "Hf": 0.05, "Dy": 0.0, "Zr": 0.0}, "lowest_empty_state_shares": {"O": 0.4, "Si": 0.01, "Hf": 0.3, "Dy": 0.02, "Zr": 0.27}, "threshold_shift_V": -0.64, "largest_force_left_eV_per_angstrom": 0.785, "dopants": {"Dy": {"effective_coordination_number": 5.6, "oxygen_bond_angstrom": 2.28, "share_of_its_oxygens_on_Si": 0.55, "share_of_its_oxygens_on_Hf": 0.35}, "Zr": {"effective_coordination_number": 4.86, "oxygen_bond_angstrom": 2.056, "share_of_its_oxygens_on_Si": 0.45, "share_of_its_oxygens_on_Hf": 0.45}}, "Si_O_Si_bridges": 38, "oxygens_on_one_Si": 20, "O_O_bonds": 0}, "structure_from_the_learned_potentials": {"cell_angstrom": [10.5, 10.5, 30.0], "elements": "O O O Si O O Si Si O O O O O O Si O O Si Si O O O Si O O Si Si Si Si O O O Si Si O O O O O O O O O Si O Si O O O O O O Si Si Si O Si O Si O Si O O Si O Si Si O O O O O O O Hf O O O Hf O O O Hf O O O O Hf Hf Hf O Hf Hf Hf O Hf Hf O Hf O Hf Hf O O O Hf Hf O O O O O Hf O O O Hf O O O Hf Hf O Hf O Hf Hf O O O O O O O O O Hf O O O O O O O Dy Zr O O O O Zr O O O Zr O O O O O Dy O O Dy Dy Zr O Zr Zr O O O O O Dy Dy O", "tags": "001010111011001110000110000011110101011110001100110011000111111100001100212122211211121222112121112111212212211112122212222121111112221122221212111111111111111111111111111111111", "positions_angstrom": [[1.993, 1.491, 8.64], [4.124, 2.274, 7.243], [5.104, 4.488, 14.118], [9.264, 4.665, 5.719], [3.744, 1.635, 11.481], [5.684, 2.677, 5.212], [4.969, 9.976, 9.279], [0.812, 5.727, 11.095], [8.188, 0.119, 10.205], [8.797, 4.752, 7.274], [6.756, 9.591, 12.199], [0.815, 5.74, 9.465], [2.145, 7.383, 7.703], [10.11, 0.345, 8.396], [6.464, 4.563, 10.853], [3.691, 10.211, 13.137], [3.787, 3.242, 9.499], [0.971, 0.713, 7.633], [4.201, 2.12, 5.638], [4.209, 0.537, 5.275], [8.827, 8.846, 5.729], [5.993, 3.018, 11.047], [8.576, 0.769, 8.781], [0.707, 1.694, 6.35], [6.186, 9.282, 5.708], [2.077, 8.446, 6.471], [9.853, 7.606, 6.038], [4.667, 9.713, 6.096], [4.753, 2.239, 10.379], [5.113, 7.708, 12.314], [7.716, 4.739, 12.013], [7.096, 4.718, 9.331], [0.854, 7.152, 8.668], [8.388, 6.28, 12.367], [7.365, 2.613, 7.343], [5.214, 5.474, 11.053], [4.688, 10.034, 7.685], [3.695, 9.782, 10.295], [1.002, 4.193, 11.526], [0.7, 8.303, 9.789], [0.135, 8.41, 17.617], [10.065, 7.369, 7.665], [2.804, 2.816, 5.064], [7.881, 3.848, 8.26], [5.459, 1.004, 9.59], [9.163, 0.216, 15.665], [1.689, 9.894, 7.075], [1.978, 3.761, 7.341], [9.91, 6.403, 11.706], [7.538, 7.221, 11.331], [3.549, 8.567, 5.795], [7.71, 10.076, 7.732], [1.991, 7.694, 14.757], [0.991, 3.67, 13.081], [2.926, 2.761, 8.21], [8.186, 3.61, 5.046], [1.425, 3.113, 5.956], [5.933, 8.76, 9.813], [8.126, 10.482, 11.81], [1.618, 10.376, 11.693], [6.276, 8.234, 11.32], [9.223, 1.61, 14.816], [8.183, 9.453, 15.308], [3.212, 0.109, 11.612], [9.304, 6.249, 5.302], [7.235, 2.443, 5.72], [7.643, 9.903, 6.121], [7.726, 0.898, 5.43], [8.656, 2.462, 9.112], [1.904, 6.731, 11.74], [0.268, 4.088, 5.386], [0.856, 7.983, 5.487], [8.208, 4.962, 24.902], [6.761, 5.081, 20.684], [1.664, 3.209, 24.526], [0.888, 2.974, 16.426], [8.206, 1.462, 24.897], [0.192, 10.21, 23.14], [9.579, 8.459, 23.427], [4.25, 1.425, 21.187], [6.857, 1.522, 20.802], [0.19, 3.211, 23.138], [5.364, 4.828, 19.258], [1.135, 1.216, 18.109], [1.415, 4.07, 20.069], [2.915, 10.217, 22.942], [6.824, 8.308, 20.78], [1.664, 10.21, 24.528], [1.665, 6.708, 24.521], [6.915, 6.71, 24.529], [4.039, 3.303, 19.19], [2.882, 3.121, 20.886], [4.33, 8.462, 23.424], [3.033, 10.301, 20.538], [2.959, 8.462, 24.894], [0.064, 1.221, 19.806], [10.272, 8.356, 19.574], [9.273, 4.896, 21.314], [6.911, 3.209, 24.526], [3.848, 8.565, 21.304], [8.11, 3.259, 20.7], [0.331, 5.28, 18.962], [0.516, 1.461, 24.954], [9.55, 3.051, 19.142], [2.959, 4.959, 24.892], [9.578, 1.46, 23.426], [2.9, 2.142, 17.271], [5.767, 8.464, 24.954], [5.44, 3.209, 23.136], [9.151, 10.177, 19.48], [9.33, 1.605, 21.351], [5.379, 8.81, 16.254], [7.652, 10.109, 20.822], [2.917, 6.712, 22.938], [2.447, 8.529, 16.065], [5.443, 6.712, 23.14], [4.326, 1.459, 23.426], [0.518, 4.963, 24.952], [1.33, 8.663, 13.661], [8.166, 10.21, 22.943], [6.914, 10.21, 24.526], [9.576, 4.96, 23.427], [8.209, 8.46, 24.9], [5.498, 1.614, 19.177], [0.518, 8.457, 24.952], [7.969, 6.682, 20.922], [3.089, 6.823, 20.747], [5.083, 2.101, 17.08], [3.324, 3.853, 16.247], [1.696, 1.46, 20.951], [8.442, 0.742, 17.051], [8.165, 6.71, 22.944], [0.193, 6.709, 23.132], [5.766, 4.96, 24.951], [9.236, 6.582, 19.336], [2.771, 0.63, 16.071], [4.33, 4.96, 23.422], [5.764, 1.459, 24.952], [2.912, 3.206, 22.939], [2.957, 1.462, 24.902], [3.957, 4.966, 21.253], [8.162, 3.214, 22.942], [9.308, 8.399, 21.366], [5.445, 10.211, 23.133], [9.249, 7.218, 15.953], [8.272, 3.009, 13.652], [9.918, 5.124, 17.008], [0.196, 10.235, 15.754], [3.592, 0.758, 18.813], [9.977, 3.994, 13.67], [7.035, 9.496, 17.197], [6.378, 10.306, 18.968], [1.293, 2.139, 13.204], [1.93, 5.702, 17.721], [5.408, 3.877, 15.918], [3.5, 7.144, 14.412], [1.202, 6.888, 20.096], [6.782, 3.265, 18.937], [7.46, 3.485, 15.43], [7.803, 7.816, 17.479], [3.972, 7.319, 17.298], [0.828, 6.655, 15.17], [1.146, 9.811, 19.903], [3.878, 5.695, 12.743], [5.103, 8.931, 14.073], [1.476, 4.776, 15.959], [5.473, 5.371, 17.28], [1.692, 9.771, 17.504], [0.592, 8.653, 11.712], [3.03, 8.734, 18.662], [2.058, 4.605, 13.878], [9.414, 9.6, 12.254], [4.449, 6.61, 19.317], [8.369, 6.62, 13.919], [9.176, 2.954, 16.914], [1.648, 0.378, 14.207], [7.938, 1.419, 12.512]]}, "structure_after_r2SCAN": {"cell_angstrom": [10.5, 10.5, 30.0], "elements": "O O O Si O O Si Si O O O O O O Si O O Si Si O O O Si O O Si Si Si Si O O O Si Si O O O O O O O O O Si O Si O O O O O O Si Si Si O Si O Si O Si O O Si O Si Si O O O O O O O Hf O O O Hf O O O Hf O O O O Hf Hf Hf O Hf Hf Hf O Hf Hf O Hf O Hf Hf O O O Hf Hf O O O O O Hf O O O Hf O O O Hf Hf O Hf O Hf Hf O O O O O O O O O Hf O O O O O O O Dy Zr O O O O Zr O O O Zr O O O O O Dy O O Dy Dy Zr O Zr Zr O O O O O Dy Dy O", "tags": "001010111011001110000110000011110101011110001100110011000111111100001100212122211211121222112121112111212212211112122212222121111112221122221212111111111111111111111111111111111", "positions_angstrom": [[1.993, 1.491, 8.64], [4.124, 2.274, 7.243], [5.064, 4.424, 14.059], [9.264, 4.665, 5.719], [3.693, 1.735, 11.505], [5.684, 2.677, 5.212], [4.881, 10.029, 9.302], [0.744, 5.741, 11.068], [8.199, 0.104, 10.176], [8.797, 4.752, 7.274], [6.751, 9.664, 12.144], [0.772, 5.745, 9.441], [2.145, 7.383, 7.703], [10.11, 0.345, 8.396], [6.418, 4.637, 10.825], [3.639, 10.299, 13.159], [3.774, 3.29, 9.485], [0.971, 0.713, 7.633], [4.201, 2.12, 5.638], [4.209, 0.537, 5.275], [8.827, 8.846, 5.729], [5.943, 3.102, 11.056], [8.575, 0.771, 8.761], [0.707, 1.694, 6.35], [6.186, 9.282, 5.708], [2.077, 8.446, 6.471], [9.853, 7.606, 6.038], [4.667, 9.713, 6.096], [4.712, 2.29, 10.395], [5.112, 7.816, 12.47], [7.682, 4.818, 11.978], [7.076, 4.732, 9.312], [0.854, 7.152, 8.668], [8.341, 6.368, 12.306], [7.365, 2.613, 7.343], [5.208, 5.598, 11.066], [4.688, 10.034, 7.685], [3.605, 9.896, 10.325], [0.776, 4.182, 11.438], [0.721, 8.335, 9.753], [0.037, 8.221, 17.51], [10.065, 7.369, 7.665], [2.804, 2.816, 5.064], [7.881, 3.848, 8.26], [5.413, 1.05, 9.604], [8.617, 0.232, 15.318], [1.689, 9.894, 7.075], [1.978, 3.761, 7.341], [9.86, 6.484, 11.654], [7.476, 7.294, 11.281], [3.549, 8.567, 5.795], [7.71, 10.076, 7.732], [1.914, 7.749, 14.72], [0.873, 3.691, 12.992], [2.926, 2.761, 8.21], [8.186, 3.61, 5.046], [1.425, 3.113, 5.956], [5.794, 8.782, 9.856], [8.121, 10.536, 11.772], [1.528, 10.467, 11.681], [6.197, 8.285, 11.352], [9.276, 1.571, 14.625], [7.242, 9.976, 14.912], [3.135, 0.218, 11.676], [9.304, 6.249, 5.302], [7.235, 2.443, 5.72], [7.643, 9.903, 6.121], [7.726, 0.898, 5.43], [8.644, 2.467, 9.114], [1.877, 6.699, 11.698], [0.268, 4.088, 5.386], [0.856, 7.983, 5.487], [7.568, 5.109, 24.71], [6.172, 5.16, 20.52], [1.024, 3.356, 24.334], [0.767, 3.145, 16.216], [7.566, 1.61, 24.706], [-0.448, 10.357, 22.949], [8.938, 8.606, 23.235], [3.541, 1.606, 20.996], [6.195, 1.544, 20.721], [-0.45, 3.358, 22.947], [4.721, 4.862, 19.16], [0.401, 1.292, 17.814], [0.694, 4.08, 19.568], [2.275, 10.364, 22.751], [6.289, 8.352, 20.594], [1.024, 10.357, 24.336], [1.024, 6.856, 24.33], [6.275, 6.856, 24.338], [3.325, 3.293, 18.955], [2.151, 3.32, 20.649], [3.69, 8.609, 23.233], [2.279, 10.479, 20.53], [2.318, 8.609, 24.702], [-0.601, 1.31, 19.586], [9.457, 8.521, 19.154], [8.624, 4.964, 21.168], [6.271, 3.356, 24.335], [3.311, 8.821, 21.166], [7.466, 3.309, 20.532], [0.156, 5.71, 18.621], [-0.124, 1.608, 24.762], [8.733, 2.901, 18.913], [2.319, 5.106, 24.701], [8.938, 1.607, 23.235], [2.434, 2.202, 17.077], [5.127, 8.611, 24.763], [4.8, 3.356, 22.945], [8.437, 10.347, 19.232], [8.703, 1.674, 21.178], [5.215, 8.802, 16.263], [7.047, 10.16, 20.7], [2.277, 6.858, 22.747], [2.211, 8.641, 16.025], [4.803, 6.859, 22.948], [3.686, 1.606, 23.235], [-0.123, 5.11, 24.76], [1.43, 8.696, 13.527], [7.526, 10.357, 22.752], [6.274, 10.357, 24.335], [8.936, 5.107, 23.235], [7.569, 8.607, 24.708], [4.827, 1.635, 19.135], [-0.122, 8.604, 24.761], [7.451, 6.701, 20.718], [2.672, 7.166, 20.331], [4.643, 1.964, 16.984], [3.141, 3.824, 16.047], [0.994, 1.626, 20.784], [8.101, 0.841, 16.754], [7.525, 6.857, 22.752], [-0.447, 6.856, 22.941], [5.126, 5.107, 24.76], [8.765, 6.597, 19.133], [2.148, 0.634, 15.95], [3.689, 5.107, 23.231], [5.124, 1.606, 24.761], [2.272, 3.353, 22.748], [2.317, 1.609, 24.71], [3.264, 5.113, 20.912], [7.522, 3.361, 22.751], [8.764, 8.543, 21.113], [4.805, 10.358, 22.942], [9.22, 7.385, 15.834], [8.144, 3.096, 13.561], [9.821, 5.285, 16.769], [-0.639, 9.712, 15.352], [2.854, 0.702, 18.662], [9.881, 4.02, 13.66], [6.698, 9.807, 17.192], [5.75, 10.351, 18.862], [1.217, 2.177, 13.142], [1.918, 5.864, 17.516], [5.195, 3.793, 15.878], [3.331, 6.947, 14.667], [0.725, 7.122, 19.931], [6.031, 3.268, 18.921], [7.347, 3.357, 15.367], [7.944, 8.376, 17.447], [3.769, 7.33, 17.106], [0.66, 6.765, 14.982], [0.506, 9.9, 19.635], [3.872, 5.796, 12.803], [5.301, 9.288, 14.083], [1.41, 4.937, 15.735], [5.106, 5.335, 17.177], [1.418, 9.776, 17.529], [0.594, 8.698, 11.652], [2.616, 8.612, 18.669], [1.967, 4.653, 13.706], [9.431, 9.711, 12.294], [4.254, 6.782, 19.166], [8.297, 6.746, 13.844], [9.178, 2.92, 16.75], [1.017, 0.369, 14.117], [7.895, 1.497, 12.42]]}, "notes_on_the_results": {"known_limit": "Where our DFT code holds a lanthanide's 4f shell in the core, it uses pslibrary's PAW files with an added f projector. That projector was set by agreement with VASP, so a repeat in VASP isn't wholly independent. "}, "run_times": ["melt and quench of 2 cells with the learned potential PET-MAD, 64 runs (177 atoms): 2,281 to 5,021 s each on 4 vCPUs (AMD EPYC, Intel Xeon).", "r²SCAN relaxation in our DFT code, 128 runs (177 atoms): 111 to 1,542 s each on 16 vCPUs (AMD EPYC, Intel Xeon).", "HSE06 single point in our DFT code, 4 runs (177 atoms): 526 to 774 s each on 16 vCPUs (AMD EPYC)."]}